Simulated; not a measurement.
{"series": "H2O2* → OOH* + H* on Rh(111)", "what_changes": "the layer that covers the face", "about": "These values are gathered from the members' own records, and the series may have further members that aren't given here. A pair of members is compared in the methods that have both. The methods disagree on it if two put it in opposite orders, each by more than any stated margin, and it's otherwise too close to tell if one is within that margin. Signs are counted likewise. A percentage is null where the mean size is within the margin. Agreement between methods doesn't show that they're right.", "quantities": [{"quantity": "the top above the free molecule, in eV", "methods_and_checks": ["Plane-wave PAW DFT. rev-vdW-DF2 made the structures and vibrations, from starts that learned potentials proposed, and r²SCAN+rVV10, optB88-vdW and RPBE are single points on those structures. optB88-vdW is close kin to rev-vdW-DF2, so their agreement shows little. RPBE has no dispersion, so it binds large fragments too weakly, to the slab and to each other. A star marks what is adsorbed. Energies are electronic, with no zero-point energy unless they say so. PET-MAD ran with D3 dispersion. A covered cell keeps its whole layer, and no barrier to getting through that is counted. Against 15 barriers of small molecules on Ru, Rh, Ir and NiAl, derived from measurements (three are those of functionals that match molecular beams, one of them RPBE), the mean absolute error was 0.41 eV (46% of the mean size) in rev-vdW-DF2, 0.50 (55%) in r²SCAN+rVV10, 0.35 (39%) in optB88-vdW and 0.16 (18%) in RPBE. On average rev-vdW-DF2 put the 7 from the gas 0.56 eV (77%) too low, the 5 splittings on the surface 0.29 eV (31%) too low and the 3 recombinations 0.28 eV (22%) too high. In rev-vdW-DF2, 29 differences between them of over 0.2 eV (0.87 on average) were 58% off, and 86% had the right sign. So rev-vdW-DF2 missed our pass mark (0.2 eV and 25%, with differences under 50% off and 85% right in sign). RPBE met it. Trends between faces are barely tested. No measured case had a halogen, a precursor or a large ligand, or was on Mo or a silicide. That check is of clean faces. Among spectators only two values were checked, water's binding among O on Ru and CO's barrier to burning among O on Rh (with 0.44 of a layer, against the measured 0.5), and the mean absolute error was 0.18 eV (20% of the mean size) in rev-vdW-DF2, 0.33 (37%) in r²SCAN+rVV10, 0.18 (21%) in optB88-vdW and 0.27 (30%) in RPBE. These are too few for a pass."], "members": [{"member": "none", "note": "On the lowest proposed path DFT couldn't converge this step's saddle, so the barrier is only an estimate, which may be too high or too low.", "r²SCAN+rVV10": -0.37, "optB88-vdW": -0.18, "RPBE": 0.6}, {"member": "hfac*, 2 in the cell, or 1.3 a nm² (hfac is hexafluoroacetylacetonate, C5HO2F6)", "note": "On the lowest proposed path DFT couldn't converge this step's saddle, so the barrier is only an estimate, which may be too high or too low. Its own record lists doubts.", "rev-vdW-DF2": -0.17, "r²SCAN+rVV10": -0.31, "optB88-vdW": -0.11, "RPBE": 0.76}, {"member": "(Cp)*, 3 in the cell, or 1.9 a nm² (Cp is cyclopentadienyl, C5H5)", "note": "Its own record lists doubts.", "rev-vdW-DF2": -0.18, "r²SCAN+rVV10": -0.27, "RPBE": 0.56}, {"member": "(EtCp)*, 3 in the cell, or 1.9 a nm² (EtCp is ethylcyclopentadienyl, C7H9)", "note": "Its own record lists doubts.", "rev-vdW-DF2": -0.16, "r²SCAN+rVV10": -0.22, "RPBE": 0.43}, {"member": "(MeCp)*, 3 in the cell, or 1.9 a nm² (MeCp is methylcyclopentadienyl, C6H7)", "note": "Its own record lists doubts.", "r²SCAN+rVV10": -0.34, "optB88-vdW": -0.26, "RPBE": 0.56}, {"member": "acac*, 3 in the cell, or 1.9 a nm² (acac is acetylacetonate, C5H7O2)", "note": "On the lowest proposed path DFT couldn't converge this step's saddle, so the barrier is only an estimate, which may be too high or too low. Its own record lists doubts.", "rev-vdW-DF2": -0.3, "r²SCAN+rVV10": -0.43, "optB88-vdW": -0.34, "RPBE": 0.61}, {"member": "Me-amd*, 4 in the cell, or 2.5 a nm² (Me-amd is N,N'-dimethylacetamidinate, C4H9N2)", "note": "Its own record lists doubts.", "rev-vdW-DF2": -0.36, "r²SCAN+rVV10": -0.48, "optB88-vdW": -0.41, "RPBE": 0.6}, {"member": "CH2CHCH2*, 3 in the cell, or 3.0 a nm²", "note": "Its own record lists doubts.", "rev-vdW-DF2": -0.13, "r²SCAN+rVV10": -0.24, "optB88-vdW": -0.14, "RPBE": 0.83}, {"member": "PF3*, 3 in the cell, or 3.0 a nm²", "note": "On the lowest proposed path DFT couldn't converge this step's saddle, so the barrier is only an estimate, which may be too high or too low. Its own record lists doubts.", "r²SCAN+rVV10": -0.41, "RPBE": 0.68}, {"member": "Cl*, 6 in the cell, or 6.0 a nm²", "note": "Its own record lists doubts.", "rev-vdW-DF2": 0.06, "r²SCAN+rVV10": -0.05, "optB88-vdW": 0.04, "RPBE": 0.83}, {"member": "CO*, 10 in the cell, or 9.9 a nm²", "note": "Its own record lists doubts.", "rev-vdW-DF2": 0.31, "r²SCAN+rVV10": 0.07, "optB88-vdW": 0.29, "RPBE": 1.56}, {"member": "O*, 12 in the cell, or 11.9 a nm²", "note": "Its own record lists doubts.", "rev-vdW-DF2": 0.46, "r²SCAN+rVV10": 0.28, "optB88-vdW": 0.45, "RPBE": 1.18}]}]}